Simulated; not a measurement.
{"formula": "CaAtBr", "space_group": "C2/m", "property": "band gap", "method": {"name": "HSE06, without phonons or spin–orbit coupling, but for the values that name the coupling", "program": "dft", "known_error": "We have no test against measurement on compounds of At, and in our tests on ten ionic halides to which it gave 4 to 6 eV, HSE06 was 1.1 to 2.6 eV narrower than the measured band gap."}, "notes": ["The change that spin–orbit coupling makes to the gap is from HSE06 made self-consistent with it.", "The remaining notes are on the crystal's structure and ground state.", "Nearly all the compounds of At from which the hull is built are copies of like elements' compounds, so a missing competing phase is likelier than usual.", "Spin–orbit coupling, left out unless a result names it, is strong in At. In our r²SCAN tests it raised four astatides' formation energies by 0.2 eV per At atom, lowered KAtF₄'s by as much, and narrowed the astatides' gaps by up to 0.9 eV."], "values": {"band_gap_eV": 4.44, "gap_type": "direct", "valence_top_at": "Γ", "conduction_bottom_at": "Γ", "least_direct_gap_eV": 4.44, "band_gap_with_spin_orbit_eV": 3.6, "least_direct_gap_with_spin_orbit_eV": 3.6}, "structure": {"cell": {"a": 15.045, "b": 4.413, "c": 7.531, "beta": 114.28}, "sites": [["Ca", "4i", 0.2497, 0, 0.2583], ["At", "4i", 0.1089, 0, 0.8018], ["Br", "4i", 0.3589, 0, 0.677]], "relaxed_in": "r²SCAN+rVV10", "starting_structure": "a guess, made by putting other elements into another crystal's structure, with its cell estimated from like compounds, by learned potentials and a fit to DFT's volumes"}, "ground_state": {"method": "r²SCAN+rVV10", "program": "dft", "energy_above_hull_meV_per_atom": 7, "band_gap_eV": 3.98, "band_gap_with_spin_orbit_eV": 3.2, "magnetic_order": "none"}, "run_times": {"this_property": ["HSE06 single point with band energies (6 atoms, 36 k-points, bands at 3 k-points): 35 s on 16 vCPUs (Intel Xeon).", "HSE06 single point (6 atoms, 16 k-points): 9 s on 16 vCPUs (Intel Xeon).", "HSE06+SOC single point (6 atoms, 16 k-points): 2.2 min on 16 vCPUs (Intel Xeon).", "Together these used 46 vCPU-minutes."]}}